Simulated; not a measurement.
{"formula": "Hf3TiRu4", "space_group": "Pmmm", "property": "optical response and colour of a metal", "method": {"name": "r²SCAN", "program": "dft", "known_error": "In our tests on 21 metals, its reflectance near 633 nm missed the measured one by 4 percentage points in the median, but by 19 to 28 in copper, TiN and AuAl₂, and in an earlier test by 38 in VN."}, "notes": ["The spectrum is that of independent particles, without local fields or spin–orbit coupling. The free electrons' damping isn't calculated, but taken as 0.1 eV. The transitions between bands are smeared by 0.1 eV, and their lifetimes, which would smooth peaks and dips, are left out.", "A reflectance is a flat surface's at normal incidence, and the colour is that of its mirror reflection in daylight. They and ε are means over polarisations. The film is free-standing and has that mean ε, and the sunlight is AM1.5G. The sphere is far smaller than the wavelength, and a value for a range is a mean over photon energy.", "The lowest plasmon is taken as the first energy at which ε₁ rises through zero with an ε₂ under 2, or under 5 if that zero is sharp. The strongest peak of energy loss can lie far higher. Over 8 eV ε₁ often grazes zero, so the plasmon can be many eV wide, and another zero could have counted. Its energy hasn't been tested against measurement."], "structure": {"cell": {"a": 3.198, "b": 4.517, "c": 9.014}, "sites": [["Hf", "1a", 0, 0, 0], ["Hf", "2r", 0, 0.5, 0.255], ["Ti", "1c", 0, 0, 0.5], ["Ru", "1f", 0.5, 0.5, 0], ["Ru", "1h", 0.5, 0.5, 0.5], ["Ru", "2s", 0.5, 0, 0.2573]], "relaxed_in": "r²SCAN", "starting_structure": "a calculated one from the Alexandria database"}, "values": {"unscreened_plasma_energy_of_free_electrons_eV": 4.3, "least_unscreened_plasma_energy_over_polarisations_eV": 4.25, "polarisation_of_plasmon_and_onset": "none, as they are those of the mean ε", "lowest_plasmon_eV": 12.9, "interband_onset_eV": null, "reflectance_percent": {"450 nm": 52, "550 nm": 53, "633 nm": 55, "650 nm": 55}, "permittivity_at_633_nm": {"ε1": 11, "ε2": 28}, "interband_ε2": {"0.5 eV": 19, "0.75 eV": 28, "1 eV": 23, "1.25 eV": 21, "1.5 eV": 21, "2 eV": 27, "3 eV": 20, "5 eV": 16}, "colour_CIELAB": {"L*": 78, "a*": 1, "b*": 2, "C*": 2}, "sunlight_absorbed_by_an_opaque_piece_percent": 46, "daylight_through_a_10_nm_film_percent": 17, "width_of_hyperbolic_range_eV": 0.0, "absorption_of_a_small_sphere_in_water_um2_per_um3": {"400 to 700 nm": 9.5, "700 to 1350 nm": 4.1}, "mean_interband_ε2_from_800_to_2500_nm": 23}, "ground_state": {"method": "r²SCAN", "program": "dft", "energy_above_hull_meV_per_atom": 25, "magnetic_order": "none"}, "notes_on_the_results": {"notes": ["The free electrons' plasma energy is 4.30 eV (4.4 along a, 4.3 along b and 4.2 along c). The mean ε₁ first rises through zero at 0.78 eV, but with an ε₂ of 30 that is too damped to count as a plasmon. The lowest zero that is sharp, or has little loss, is the plasmon at 12.90 eV.", "Up to 8 eV, the mean ε₂ of the transitions between bands has local peaks of 29 at 0.7 eV and 28 at 1.9 eV. It is already over 1 at 0.3 eV, the lowest energy that is looked at, so no onset is given. A clear window, in which it stays under 1 just above the plasmon, is looked for only where the plasmon lies under 5 eV.", "The absorption of a small sphere of it in water has no strong, clear peak between 0.5 and 5 eV, but rises to 33 μm² per μm³ by 5 eV. The sphere's plasmon needs ε₁ near −3.5 and a small ε₂.", "From 4.06 eV to 4.33 eV, ε₁ is negative for one polarisation and positive for another. But to count as hyperbolic it has to be larger in size than ε₂ in both, and no such range is 0.05 eV wide. Within that stretch it comes nearest at 4.20 eV, where ε is −1.3 + 19i along a, 1.2 + 18i along b and −1.0 + 19i along c."]}, "run_times": {"this_property": ["r²SCAN single point with independent-particle optics (8 atoms, 448 k-points, 224-point k-mesh for the optics, 159 bands, k·p interpolation between the k-points): 2.8 min on 4 vCPUs (AMD EPYC)."]}}